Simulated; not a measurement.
{"formula": "Pb5SnBr12", "space_group": "C2/m", "property": "spin–orbit splittings at the band edges", "method": {"name": "r²SCAN with spin–orbit coupling", "program": "dft", "known_error": "In our tests on 11 semiconductors with no atom heavier than tellurium, r²SCAN's split-off energies were typically 5% under the measured ones (in Carrier and Wei, arXiv:cond-mat/0403409), while its gaps are usually too narrow, and its spin splittings have had only one test against measurement (Sakano et al., arXiv:1205.3005)."}, "notes": ["The bands, and so the gap, were made self-consistent with spin–orbit coupling, with no atom moved.", "The crystal has an inversion, which with time reversal keeps every level twofold, so no band's spins are split.", "The ground state's gap with the coupling is from another run, whose band edges were sought in another way.", "The remaining notes are on the crystal's structure and ground state.", "Without spin–orbit coupling, the gap in r²SCAN+rVV10 of a halide of Tl or Pb is typically about 10% too narrow.", "With spin–orbit coupling a gap in r²SCAN+rVV10 is usually too narrow, so it needn't be nearer the real one than the gap without."], "structure": {"cell": {"a": 7.614, "b": 13.187, "c": 12.764, "beta": 101.47}, "sites": [["Pb", "2a", 0, 0, 0], ["Pb", "4g", 0, 0.3332, 0], ["Pb", "4h", 0, 0.1667, 0.5], ["Sn", "2d", 0, 0.5, 0.5], ["Br", "4i", 0.2151, 0, 0.632], ["Br", "4i", 0.378, 0, 0.1333], ["Br", "8j", 0.2084, 0.3356, 0.632], ["Br", "8j", 0.1221, 0.1666, 0.8659]], "relaxed_in": "r²SCAN+rVV10", "starting_structure": "a calculated one from the Alexandria database"}, "values": {"r²SCAN_gap_without_the_coupling_eV": 2.44, "r²SCAN_gap_with_the_coupling_eV": 1.96, "valence_top_at": "Γ", "conduction_bottom_at": "Γ", "valence_spin_splitting_meV": 0, "valence_spin_splitting_coefficient_α_eV_Å": 0, "conduction_spin_splitting_meV": 0, "conduction_spin_splitting_coefficient_α_eV_Å": 0}, "ground_state": {"method": "r²SCAN+rVV10", "program": "dft", "energy_above_hull_meV_per_atom": 42, "magnetic_order": "none"}, "notes_on_the_results": {"notes": ["Without the coupling, neither edge is a threefold level that lies clear of the other bands, so no split-off energy is given."]}, "run_times": {"this_property": ["r²SCAN single point (18 atoms, 18 k-points): 18 s on 4 vCPUs (Intel Xeon).", "r²SCAN single point (18 atoms, 63 k-points): 9 s on 16 vCPUs (Intel Xeon).", "r²SCAN single point with band energies (18 atoms, 18 k-points, bands at 51 k-points): 9 s on 16 vCPUs (AMD EPYC).", "r²SCAN single point with band energies (18 atoms, 18 k-points, bands at 5 k-points): 22 s on 4 vCPUs (Intel Xeon).", "r²SCAN+SOC single point with band energies (18 atoms, 18 k-points, with a search for the band edges over many further k-points): 15 s on 16 vCPUs (AMD EPYC).", "Together these used 11 vCPU-minutes."]}}